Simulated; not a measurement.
{"formula": "MgMn4Si8O22", "space_group": "P1", "property": "Bader charges", "method": {"name": "r²SCAN+U (U = 1.7 eV on Mn), with Bader's analysis of the density", "program": "our DFT code", "known_error": "In our tests on over 100 crystals, our DFT code's and VASP's mean charges of an element differed by 0.01 e in the median, and by about 0.3 e at most, in perchlorates, where our DFT code's match a calculation with all the electrons."}, "notes": ["Sites are numbered by element in the order of the structure's list, and are given only where an element's atoms differ by 0.05 e or more.", "A Bader charge is not an oxidation state: in a salt it's usually smaller, and in an alloy it also counts how the atoms share the space.", "Our own script averages the atoms' charges, and gives any maximum of the density on a bond between two like atoms of a non-metal or metalloid to those atoms.", "The remaining notes are on the crystal's structure and ground state.", "In our tests on oxides, the gap in r²SCAN with a U missed measured ones by 0.5 eV on average, and was about as often too wide as too narrow.", "r²SCAN+U can choose the wrong magnetic order, or give one to a crystal that really has none."], "structure": {"cell": {"a": 7.047, "b": 7.551, "c": 8.58, "alpha": 98.99, "beta": 103.59, "gamma": 107.59}, "sites": [["Mg", "1a", -0.0048, -0.0007, -0.0007], ["Mn", "1a", 0.2573, 0.167, 0.793], ["Mn", "1a", 0.4735, 0.4316, 0.5692], ["Mn", "1a", 0.7245, 0.1813, 0.7913], ["Mn", "1a", 0.9618, 0.4318, 0.5768], ["Si", "1a", 0.0876, 0.6024, 0.9682], ["Si", "1a", 0.1288, 0.0165, 0.4101], ["Si", "1a", 0.366, 0.4231, 0.161], ["Si", "1a", 0.3732, 0.787, 0.7969], ["Si", "1a", 0.556, 0.0219, 0.3974], ["Si", "1a", 0.6512, 0.591, 0.9632], ["Si", "1a", 0.8205, 0.8229, 0.5787], ["Si", "1a", 0.835, 0.1827, 0.2156], ["O", "1a", 0.2233, 0.5576, 0.124], ["O", "1a", 0.2212, 0.7894, 0.9165], ["O", "1a", 0.2212, 0.2148, 0.554], ["O", "1a", 0.257, 0.2157, 0.0308], ["O", "1a", 0.2597, 0.5967, 0.6449], ["O", "1a", 0.3069, 0.958, 0.3544], ["O", "1a", 0.4038, 0.3995, 0.3452], ["O", "1a", 0.4273, 0.9888, 0.7493], ["O", "1a", 0.5505, 0.4069, 0.8042], ["O", "1a", 0.5827, 0.5351, 0.1197], ["O", "1a", 0.589, 0.7679, 0.9081], ["O", "1a", 0.6127, 0.0499, 0.2297], ["O", "1a", 0.6189, 0.8522, 0.4647], ["O", "1a", 0.6853, 0.2201, 0.5437], ["O", "1a", 0.754, 0.6084, 0.6066], ["O", "1a", 0.8321, 0.1887, 0.0309], ["O", "1a", 0.9074, 0.6808, 0.0131], ["O", "1a", 0.9218, 0.9859, 0.7533], ["O", "1a", 0.9323, 0.3803, 0.3535], ["O", "1a", 0.9821, 0.0429, 0.2439], ["O", "1a", 0.9929, 0.422, 0.8078], ["O", "1a", 0.9953, 0.8504, 0.4804]], "relaxed_in": "r²SCAN+U (U = 1.7 eV on Mn)", "starting_structure": "a calculated one from the Materials Project"}, "values": {"mean_charges_e": {"Mg": 1.78, "Mn": 1.73, "Si": 3.34, "O": -1.61}, "charges_of_unlike_sites_e": {"Mn1": 1.56, "Mn2": 1.9, "Mn3": 1.6, "Mn4": 1.86, "O1": -1.68, "O2": -1.7, "O3": -1.52, "O4": -1.62, "O5": -1.51, "O6": -1.68, "O7": -1.47, "O8": -1.58, "O9": -1.54, "O10": -1.68, "O11": -1.7, "O12": -1.68, "O13": -1.69, "O14": -1.53, "O15": -1.5, "O16": -1.62, "O17": -1.7, "O18": -1.64, "O19": -1.45, "O20": -1.71, "O21": -1.52, "O22": -1.68}, "mean_basin_volumes_Å3": {"Mg": 5.2, "Mn": 9.6, "Si": 2.8, "O": 15.6}}, "ground_state": {"method": "r²SCAN+U", "program": "our DFT code", "energy_above_hull_meV_per_atom": 56, "magnetic_order": "antiferromagnetic"}, "run_times": {"this_property": ["Our DFT code, r²SCAN+U single point with Bader charges (70 atoms, 48 k-points, spin-polarised): 9.4 min on 16 vCPUs (AMD EPYC)."]}}